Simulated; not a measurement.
{"formula": "Cs3Rb3MnCl8", "space_group": "R-3m", "property": "effective masses", "method": {"name": "r²SCAN+U+rVV10 without spin–orbit coupling or phonons, as the bare bands' conductivity masses, averaged over each edge's carriers at 300 K", "program": "The DFT code and BoltzTraP2 26.3.1"}, "notes": ["A carrier's mass is the harmonic mean over directions.", "The distance to the next band is the least at one k-point, among the states within 0.1 eV of the edge.", "A density-of-states mass is that of one band with both spins which would hold as many carriers.", "The moments are held in their order, which a real crystal may have lost at 300 K. Another order, even of nearly the same energy, can halve or double a heavy mass.", "Values are capped at 50 mₑ. A heavier mass is only rough, and the interpolation's noise can make it far too light.", "These masses can depend strongly on the U, and with the same U two codes differed by a quarter in one of our tests. Real carriers in such a crystal may hop as small polarons, which are left out.", "Coordinates of k are in the reciprocal axes of the conventional cell.", "The remaining notes are on the crystal's structure and ground state.", "In our tests on five chlorides and bromides, the gap in r²SCAN with a U was up to 1.5 eV too narrow.", "r²SCAN+U+rVV10 can choose the wrong magnetic order, or give one to a crystal that really has none."], "caution": "Some of these results are doubtful; see the notes after them.", "structure": {"cell": {"a": 9.168, "c": 23.548}, "sites": [["Cs", "9d", 0.5, 0, 0.5], ["Rb", "9e", 0.5, 0, 0], ["Mn", "3a", 0, 0, 0], ["Cl", "6c", 0, 0, 0.256], ["Cl", "18h", 0.1344, 0.8656, 0.0632]], "relaxed_in": "r²SCAN+U+rVV10 (U = 1.7 eV on Mn)", "starting_structure": "a calculated one from the Alexandria database"}, "values": {"electron_mass_mₑ": 0.53, "electron_masses_by_direction_mₑ": {"in the ab plane": 0.52, "along c": 0.55}, "electron_density_of_states_mass_mₑ": 0.33, "effective_density_of_conduction_states_at_300_K_per_cm3": 4.7e+18, "conduction_bottom_at": "Γ", "distance_to_the_next_conduction_band_of_its_spin_eV": 1.35, "distance_to_the_conduction_bottom_of_the_other_spin_eV": 0.18, "hole_mass_mₑ": "over 50", "hole_masses_by_direction_mₑ": {"in the ab plane": "over 50", "along c": "over 50"}, "hole_density_of_states_mass_mₑ": 17, "effective_density_of_valence_states_at_300_K_per_cm3": 1.7e+21, "valence_top_at": "zone-boundary point k = (0, 0.5, 1)", "distance_to_the_next_valence_band_of_its_spin_eV": 0.0, "distance_to_the_valence_top_of_the_other_spin_eV": 0.85}, "ground_state": {"method": "r²SCAN+U+rVV10", "program": "dft", "energy_above_hull_meV_per_atom": 59, "magnetic_order": "ferromagnetic", "kind_of_order_is_decided_in_this_method": false}, "notes_on_the_results": {"notes": ["Holes, whose edge lies at the zone-boundary point k = (0, 0.5, 1): 83 mₑ in the ab plane and 120 along c, with a harmonic mean of 93. Their density-of-states mass, that of one band with both spins which would hold as many carriers as all their valleys do, is 16.8 mₑ. At the edge's own wavevector, the next band of its spin lies 0.05 eV lower. Among the states within 0.1 eV of the edge, that vertical distance falls to zero. The other spin's edge lies about 0.85 eV lower.", "The remaining notes are on the crystal's structure and ground state.", "The magnetic order is undecided, since the lowest states are too close to rank with confidence. The spins lie 9.2 Å or more apart and hardly couple, so they would be paramagnetic at all but the lowest temperatures.", "The gap depends on the order: in r²SCAN+U+rVV10 and on the same k-points, another state, with opposed spins and no net moment, has a gap that is 0.08 eV wider."], "on_the_method": {"known_error": "We have no test on magnets or on bands as narrow as its holes', whose masses depend strongly on the functional and the U, and whose real carriers often hop as small polarons."}}, "run_times": {"this_property": ["r²SCAN+U+rVV10 single point with band energies, 5 runs (15 atoms, 4×4×4 k-mesh, spin-polarised): from 24 s (bands at 16 k-points) to 2.0 min (bands at 320 k-points) on 16 vCPUs (Intel Xeon), summing to 5.0 min.", "BoltzTraP2, band interpolation and Boltzmann transport (15 atoms, 4 bands, 100 irreducible k-points): 3 s on 4 vCPUs (Intel Xeon).", "Together these used 80 vCPU-minutes."]}}